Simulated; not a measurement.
{"formula": "Mo3B2", "space_group": "Immm", "property": "optical response and colour of a metal", "method": {"name": "r²SCAN", "program": "dft", "known_error": "In our tests on 21 metals, its reflectance near 633 nm missed the measured one by 4 percentage points in the median, but by 19 to 28 in copper, TiN and AuAl₂, and in an earlier test by 38 in VN."}, "notes": ["The spectrum is that of independent particles, without local fields or spin–orbit coupling. The free electrons' damping isn't calculated, but taken as 0.1 eV. The transitions between bands are smeared by 0.1 eV, and their lifetimes, which would smooth peaks and dips, are left out.", "A reflectance is a flat surface's at normal incidence, and the colour is that of its mirror reflection in daylight. They and ε are means over polarisations. The film is free-standing and has that mean ε, and the sunlight is AM1.5G. The sphere is far smaller than the wavelength, and a value for a range is a mean over photon energy.", "The lowest plasmon is taken as the first energy at which ε₁ rises through zero with an ε₂ under 2, or under 5 if that zero is sharp."], "caution": "The crystal's structure or ground state is in some doubt; see the notes after the results.", "structure": {"cell": {"a": 3.125, "b": 4.932, "c": 7.509}, "sites": [["Mo", "2a", 0, 0, 0], ["Mo", "4j", 0.5, 0, 0.2997], ["B", "4h", 0, 0.1773, 0.5]], "relaxed_in": "r²SCAN", "starting_structure": "a calculated one from the Alexandria database"}, "values": {"unscreened_plasma_energy_of_free_electrons_eV": 4.82, "least_unscreened_plasma_energy_over_polarisations_eV": 4.29, "polarisation_of_plasmon_and_onset": "along b", "lowest_plasmon_eV": null, "interband_onset_eV": null, "reflectance_percent": {"450 nm": 52, "550 nm": 54, "633 nm": 56, "650 nm": 57}, "permittivity_at_633_nm": {"ε1": 1.0, "ε2": 24}, "interband_ε2": {"0.5 eV": 88, "0.75 eV": 59, "1 eV": 44, "1.25 eV": 34, "1.5 eV": 31, "2 eV": 23, "3 eV": 20, "5 eV": 15}, "colour_CIELAB": {"L*": 79, "a*": 1, "b*": 2, "C*": 2}, "sunlight_absorbed_by_an_opaque_piece_percent": 38, "daylight_through_a_10_nm_film_percent": 19, "width_of_hyperbolic_range_eV": 0.0, "absorption_of_a_small_sphere_in_water_um2_per_um3": {"400 to 700 nm": 11, "700 to 1350 nm": 4.0}, "mean_interband_ε2_from_800_to_2500_nm": 48}, "ground_state": {"method": "r²SCAN", "program": "dft", "energy_above_hull_meV_per_atom": 109, "magnetic_order": "none"}, "notes_on_the_results": {"notes": ["The free electrons' plasma energy is 4.82 eV (4.8 along a, 5.4 along b and 4.3 along c). The plasmon is given for light polarised along b, where the crystal conducts best. That polarisation's ε₁ first rises through zero at 2.33 eV, but with an ε₂ of 14 that is too damped to count as a plasmon. That polarisation has no plasmon up to 24 eV.", "For light polarised along b, the ε₂ of the transitions between bands is already over 1 at 0.3 eV, the lowest energy that is looked at, so no onset is given.", "At 633 nm, by axis, ε is 3.1 + 22i along a, −5.1 + 20i along b and 5.0 + 29i along c. Depending on the polarisation, it reflects 53% along a, 59% along b and 57% along c, a contrast of 6 points.", "The absorption of a small sphere of it in water has no strong, clear peak between 0.5 and 5 eV, but rises to 35 μm² per μm³ by 5 eV. The sphere's plasmon needs ε₁ near −3.5 and a small ε₂.", "From 3.13 eV to 5.13 eV, ε₁ is negative for one polarisation and positive for another, and that is the widest of several such stretches. But to count as hyperbolic it has to be larger in size than ε₂ in both, and no such range is 0.05 eV wide. Within that stretch it comes nearest at 3.62 eV, where ε is −4.7 + 21i along a, 4.1 + 18i along b and 1.3 + 17i along c.", "The remaining notes are on the crystal's structure and ground state.", "Another structure of this formula, one from the Materials Project in space group P4/mbm, lies 87 meV per atom below the crystal."]}, "run_times": {"this_property": ["r²SCAN single point with independent-particle optics (5 atoms, 1,152 k-points, 60 bands, k·p interpolation between the k-points): 47 s on 4 vCPUs (AMD EPYC)."]}}